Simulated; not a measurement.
{"formula": "CdGeO3", "space_group": "R-3", "property": "Seebeck coefficient against doping and temperature", "of": {"carriers": "holes"}, "method": {"name": "Boltzmann equation at a constant relaxation time, on r²SCAN's bands with spin–orbit coupling", "program": "The DFT code and BoltzTraP2 26.3.1", "known_error": "In our only tests with gaps over 1 eV in r²SCAN, on three oxides and TiCoSb, whose gaps reach 2.2 eV, it fell short of all 14 measured coefficients, typically by a third."}, "notes": ["BoltzTraP2 interpolated the bands from 403 k-points that symmetry leaves distinct, and misses further points near the edges by about 2 meV.", "Each mass is that of one parabolic band with as many holes and the same conductivity or Seebeck coefficient.", "The values without an axis are for grains of all orientations side by side.", "While one sign of carrier conducts, the coefficient depends on how the relaxation time changes with energy, and not on its length. The second set of values has scattering in proportion to the density of states, which in doped crystals missed measurements by more, nearly always falling short, and sometimes had the wrong sign.", "Doping only moves the Fermi level in the static crystal's bands, which is crude at 10²¹ per cm³. Phonon drag and polarons are left out, and whether the crystal can be so doped or so heated isn't calculated.", "The remaining notes are on the crystal's structure and ground state.", "The measured crystal that matches it was made under high pressure, and may be only metastable at normal pressure.", "A real form can lie above another if it is made at high pressure or temperature. DFT can also misrank two forms, as r²SCAN puts rutile above anatase, and hcp Co above bcc.", "The gap of an oxide of Zn, Cd, In or tetravalent Sn in r²SCAN is often half the real one."], "caution": "Some of these results are doubtful; see the notes after them.", "structure": {"cell": {"a": 5.111, "c": 15.016}, "sites": [["Cd", "6c", 0, 0, 0.1336], ["Ge", "6c", 0, 0, 0.3405], ["O", "18f", 0.0103, 0.3933, 0.929]], "relaxed_in": "r²SCAN", "starting_structure": "a measured one from the Crystallography Open Database"}, "values": {"net_doping_per_cm3": [1e+18, 1e+19, 1e+20, 1e+21], "seebeck_coefficient_microvolt_per_K": {"300 K": [807, 608, 411, 220], "600 K": [881, 683, 485, 288], "900 K": [919, 721, 522, 324]}, "seebeck_coefficient_with_scattering_by_density_of_states_microvolt_per_K": {"300 K": [726, 528, 332, 152], "600 K": [845, 647, 449, 258], "900 K": [904, 706, 508, 312]}, "seebeck_coefficient_by_axis_microvolt_per_K": {"a": {"300 K": [794, 596, 399, 208], "600 K": [865, 666, 468, 271], "900 K": [905, 706, 508, 310]}, "c": {"300 K": [822, 624, 427, 234], "600 K": [898, 700, 502, 304], "900 K": [931, 733, 534, 336]}}, "conductivity_over_relaxation_time_1e18_per_ohm_m_s": {"300 K": [0.0093, 0.093, 0.93, 8.7], "600 K": [0.0065, 0.065, 0.65, 6.3], "900 K": [0.0054, 0.054, 0.54, 5.3]}, "conductivity_over_relaxation_time_by_axis_1e18_per_ohm_m_s": {"a": {"300 K": [0.0078, 0.078, 0.78, 7.1], "600 K": [0.0049, 0.049, 0.49, 4.7], "900 K": [0.0038, 0.038, 0.37, 3.6]}, "c": {"300 K": [0.012, 0.12, 1.2, 12], "600 K": [0.0098, 0.098, 0.98, 9.6], "900 K": [0.0087, 0.087, 0.87, 8.6]}}, "fermi_level_below_the_valence_band_top_eV": {"300 K": [-0.18, -0.12, -0.06, 0.01], "600 K": [-0.42, -0.3, -0.18, -0.06], "900 K": [-0.68, -0.5, -0.32, -0.14]}, "conductivity_mass_in_electron_masses": {"300 K": [3.0, 3.0, 3.0, 3.2], "600 K": [4.3, 4.3, 4.3, 4.5], "900 K": [5.2, 5.2, 5.2, 5.3]}, "seebeck_mass_in_electron_masses": {"300 K": [11, 11, 11, 11], "600 K": [10, 10, 10, 10], "900 K": [9.0, 9.0, 9.0, 8.9]}, "highest_power_factor_over_relaxation_time_1e10_W_per_m_K2_s": {"300 K": 42, "600 K": 52, "900 K": 56}, "doping_at_that_power_factor_per_cm3": {"300 K": 1e+21, "600 K": 1e+21, "900 K": 1e+21}, "seebeck_coefficient_at_that_power_factor_microvolt_per_K": {"300 K": 220, "600 K": 288, "900 K": 324}, "gap_of_these_bands_eV": 2.31}, "ground_state": {"method": "r²SCAN", "program": "dft", "energy_above_hull_meV_per_atom": 12, "magnetic_order": "none"}, "notes_on_the_results": {"notes": ["The bands have a gap of 2.31 eV, against a gap of 2.31 eV without spin–orbit coupling.", "Within 0.3 eV of their top, the valence bands have maxima at a point near k = (0.19, 0.43, 0.3) (6 valleys), at a point near k = (0.24, −0.08, 0.36) (6 valleys, 0.04 eV lower), at a point near k = (0, 0, 0.54) (2 valleys, 0.08 eV lower), at a point near k = (0.61, −0.37, 1.01) (6 valleys, 0.14 eV lower) and further off at other points. Here k is in the reciprocal axes of the conventional cell. Valleys with a barrier of under 15 meV between them count as one.", "The highest power factor is sought among the dopings of 10¹⁷ to 10²¹ per cm³ that give the coefficient the carriers' own sign, and leave the Fermi level within 0.5 eV of the gap. At 300, 600 and 900 K it is still rising at one of those limits.", "The remaining notes are on the crystal's structure and ground state.", "Another structure of this formula, one from the Materials Project in space group I4_1/a, lies 7 meV per atom below the crystal."]}, "run_times": {"this_property": ["r²SCAN+SOC single point with band energies, 3 runs (10 atoms, 98 k-points): from 7 s (bands at 60 k-points) to 25 s (bands at 309 k-points) on 16 vCPUs, summing to 48 s.", "BoltzTraP2, band interpolation and Boltzmann transport (10 atoms, 10 bands, 403 irreducible k-points): 9 s on 4 vCPUs (AMD EPYC).", "BoltzTraP2, band interpolation and search for valleys (10 atoms, 10 bands, 403 irreducible k-points): 5 s on 4 vCPUs (AMD EPYC).", "Together these used 14 vCPU-minutes."]}}